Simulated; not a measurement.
{"formula": "CeAg2Si2", "space_group": "I4/mmm", "property": "Bader charges", "method": {"name": "r²SCAN, with Bader's analysis of the density", "program": "our DFT code", "known_error": "In our tests on over 100 crystals, our DFT code's and VASP's mean charges of an element differed by 0.01 e in the median, and by about 0.3 e at most, in perchlorates, where our DFT code's match a calculation with all the electrons."}, "notes": ["A Bader charge is not an oxidation state: in a salt it's usually smaller, and in an alloy it also counts how the atoms share the space.", "Our own script averages the atoms' charges, and gives any maximum of the density on a bond between two like atoms of a non-metal or metalloid to those atoms.", "The remaining notes are on the crystal's structure and ground state.", "r²SCAN leaves the 4f electron of trivalent Ce at the Fermi level, which can make an insulator a metal. A partly filled 4f shell has several states in r²SCAN, and a calculation can end in one that is up to 0.1 eV per atom above the lowest.", "r²SCAN can give a metal moments that are too large, or that the real one lacks, and can choose the wrong order."], "caution": "Some of these results are doubtful; see the notes after them.", "values": {"mean_charges_e": null}, "structure": {"cell": {"a": 4.239, "c": 10.719}, "sites": [["Ce", "2a", 0, 0, 0], ["Ag", "4d", 0, 0.5, 0.25], ["Si", "4e", 0, 0, 0.3915]], "relaxed_in": "r²SCAN", "starting_structure": "a measured one from the Crystallography Open Database"}, "ground_state": {"method": "r²SCAN", "program": "our DFT code", "energy_above_hull_meV_per_atom": 0, "magnetic_order": "antiferromagnetic", "kind_of_order_is_decided_in_this_method": false}, "notes_on_the_results": {"notes": ["A run for this analysis departs from the ground state's: a moment differs by 1.87 μB. So one of the two isn't converged, or they are in different states. For that reason its figures, which follow, don't count as the crystal's values.", "Bader charges, in e, as each element's mean: Ce +1.53, Ag −0.34 and Si −0.42.", "The atoms' regions have mean volumes, in Å³, of: Ce 21.0, Ag 19.0 and Si 18.6.", "The remaining notes are on the crystal's structure and ground state.", "The magnetic order is undecided, since the states that were compared may fill their orbitals differently."]}, "run_times": {"this_property": ["Our DFT code, r²SCAN single point with Bader charges (10 atoms, 576 k-points, spin-polarised): 2.1 min on 16 vCPUs (AMD EPYC)."]}}